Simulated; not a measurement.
{"formula": "CsBa2SnS4Cl", "space_group": "I4/mcm", "property": "electric field gradients and quadrupole couplings", "method": {"name": "r²SCAN+rVV10", "program": "dft", "known_error": "In our tests on 74 crystals, 83 quadrupole couplings of various elements lay typically 10% from the measured ones, and within 25% four times in five, though small ones can be far off."}, "notes": ["The gradients are for atoms at rest. Vzz is the tensor's principal value of largest size. A coupling is the size of eQVzz/h, for the isotope's tabulated quadrupole moment Q (Stone, IAEA, INDC(NDS)-0833, 2021).", "Spin–orbit coupling is left out, which can move the gradients at and beside Sn. In our tests it moved some heavy elements' by next to nothing, and Bi's in Bi₂Se₃ by over half.", "The remaining notes are on the crystal's structure and ground state.", "The gap in r²SCAN+rVV10 is typically 20 to 30% too narrow, by our tests."], "values": {"sites": {"Cs": {"Vzz_1e21_V_per_m2": -1.1, "asymmetry": 0.0, "isotope": "133Cs", "quadrupole_coupling_size_MHz": 0.091, "highest_NQR_line_MHz": 0.019}, "Ba": {"Vzz_1e21_V_per_m2": -1.44, "asymmetry": 0.66, "isotope": "137Ba", "quadrupole_coupling_size_MHz": 8.24, "highest_NQR_line_MHz": 4.41}, "Sn": {"Vzz_1e21_V_per_m2": -5.81, "asymmetry": 0.0}, "S": {"Vzz_1e21_V_per_m2": 13.3, "asymmetry": 0.08, "isotope": "33S", "quadrupole_coupling_size_MHz": 22.3, "highest_NQR_line_MHz": 11.2}, "Cl": {"Vzz_1e21_V_per_m2": -3.38, "asymmetry": 0.0, "Vzz_axis": "along c (towards a neighbouring Cs)", "isotope": "35Cl", "quadrupole_coupling_size_MHz": 6.67, "highest_NQR_line_MHz": 3.34}}}, "structure": {"cell": {"a": 8.719, "c": 14.182}, "sites": [["Cs", "4a", 0, 0, 0.25], ["Ba", "8h", 0.1607, 0.6607, 0], ["Sn", "4b", 0, 0.5, 0.25], ["S", "16l", 0.1448, 0.6448, 0.3616], ["Cl", "4c", 0, 0, 0]], "relaxed_in": "r²SCAN+rVV10", "starting_structure": "a calculated one from the Open Quantum Materials Database"}, "ground_state": {"method": "r²SCAN+rVV10", "program": "dft", "energy_above_hull_meV_per_atom": 0, "magnetic_order": "none"}, "notes_on_the_results": {"notes": ["By Löwdin's projections, Cl's p orbital along the axis of Vzz holds 1.85 electrons, and the two across it 1.81 each on average. These counts move charge from anions to cations, so they compare only between sites with like neighbours, and to about 0.03 electron. In our tests an imbalance of under 0.2 electron followed the gradient poorly."]}, "run_times": {"this_property": ["r²SCAN+rVV10 single point with electric field gradients (18 atoms, 75 k-points): 37 s on 4 vCPUs (AMD EPYC).", "r²SCAN+rVV10 single point (18 atoms, 75 k-points): 44 s on 4 vCPUs (AMD EPYC).", "Together these used 5.4 vCPU-minutes."]}}